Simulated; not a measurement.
{"formula": "Hf4AuC2S", "space_group": "P-6m2", "property": "magnetic moments under pressure", "method": {"name": "r²SCAN, from cells of slightly less and more volume with the shape and atoms relaxed, at 0 K", "program": "dft", "known_error": "In our tests of r²SCAN on three strongly magnetic metals, the net moment's fall with pressure was within 12% of the measured one in two of them, but three times too small in YFe₂, and in 29 crystals whose d ln m/d ln V was 1 or more, another meta-GGA found no magnetic order in half, and typically differed by a factor of two in the rest."}, "notes": ["The values leave out spin–orbit coupling."], "caution": "Some of these results are doubtful; see the notes after them.", "values": {"log_moment_slope_with_log_volume": null, "hydrostatic_bulk_modulus_GPa": 174}, "structure": {"cell": {"a": 3.331, "c": 13.028}, "sites": [["Hf", "2g", 0, 0, 0.3609], ["Hf", "2h", "1/3", "2/3", 0.171], ["Au", "1a", 0, 0, 0], ["C", "2i", "2/3", "1/3", 0.2673], ["S", "1d", "1/3", "2/3", 0.5]], "relaxed_in": "r²SCAN", "starting_structure": "a calculated one from the Open Quantum Materials Database"}, "ground_state": {"method": "r²SCAN", "program": "dft", "energy_above_hull_meV_per_atom": 36, "magnetic_order": "ferromagnetic", "kind_of_order_is_decided_in_this_method": false}, "notes_on_the_results": {"notes": ["With 2% less and more volume (steps of 0.02 in ln V), and the shape and atoms relaxed, in the same magnetic order, the pressure changes by +3.63 and −3.32 GPa, which is a bulk modulus of 174 GPa. Each 1% of volume changes a by 0.34% and c by 0.32%.", "The moments are too weak for a slope, at 0.047 μB per atom. From the squeezed cell to the stretched one, the integral of the spin density's size is 0.044, 0.047 and 0.049 μB per atom.", "Its elastic constants didn't settle whether the structure is mechanically stable, and these results are for it with its symmetry kept.", "The remaining notes are on the crystal's structure and ground state.", "The magnetic order is undecided, since a rougher run with opposed spins, which are slight within the atomic spheres, ended near or below parallel spins and wasn't followed up. DFT often gives a metal weak moments that the real one lacks, so this one's may not be real."]}, "run_times": {"this_property": ["r²SCAN relaxation in a fixed cell, 5 runs (8 atoms, 900 k-points, spin-polarised): from 17 s (2 steps) to 30 s (4 steps) on 16 vCPUs (AMD EPYC), summing to 1.9 min."]}}